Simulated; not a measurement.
{"formula": "Ti2RuRh", "space_group": "Fm-3m", "property": "Bader charges", "method": {"name": "r²SCAN, with Bader's analysis of the density", "program": "our DFT code", "known_error": "In our tests on over 100 crystals, our DFT code's and VASP's mean charges of an element differed by 0.01 e in the median, and by about 0.3 e at most, in perchlorates, where our DFT code's match a calculation with all the electrons."}, "notes": ["A Bader charge is not an oxidation state: in a salt it's usually smaller, and in an alloy it also counts how the atoms share the space.", "Our own script averages the atoms' charges, and gives any maximum of the density on a bond between two like atoms of a non-metal or metalloid to those atoms.", "Electrons between the atoms, as in an electride, count as an atom's unless the density has a maximum there."], "values": {"mean_charges_e": {"Ti": 1.44, "Ru": -1.41, "Rh": -1.47}, "mean_basin_volumes_Å3": {"Ti": 9.3, "Ru": 19.9, "Rh": 19.6}}, "structure": {"cell": {"a": 6.15}, "sites": [["Ti", "8c", 0.25, 0.25, 0.25], ["Ru", "4a", 0, 0, 0], ["Rh", "4b", 0.5, 0.5, 0.5]], "relaxed_in": "r²SCAN", "starting_structure": "a calculated one from the Materials Project"}, "ground_state": {"method": "r²SCAN", "program": "our DFT code", "energy_above_hull_meV_per_atom": 31, "magnetic_order": "none"}, "run_times": {"this_property": ["Our DFT code, r²SCAN single point with Bader charges (4 atoms, 15×15×15 k-mesh): 9 s on 4 vCPUs (Intel Xeon)."]}}